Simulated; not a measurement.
{"formula": "K2ZrSi3O9·H2O", "space_group": "P2_12_12_1", "property": "band gap", "method": {"name": "HSE06, without phonons or spin–orbit coupling, but for the values that name the coupling", "program": "dft"}, "notes": ["HSE06's band edges were sought on its k-mesh, at points where the ground state's bands lie at or near their edges, and where its own levels pointed to a narrower gap. So a place that symmetry doesn't fix is usually taken from those bands, and is only rough.", "Coordinates of k are in the reciprocal axes of the conventional cell."], "structure": {"cell": {"a": 7.187, "b": 10.27, "c": 13.339}, "sites": [["K", "4a", 0.134, 0.2183, 0.3682], ["K", "4a", 0.2155, 0.072, 0.0778], ["Zr", "4a", 0.2387, 0.5507, 0.2922], ["H", "4a", 0.0394, 0.1545, 0.6193], ["H", "4a", 0.1709, 0.2683, 0.593], ["Si", "4a", -0.0006, 0.177, 0.8282], ["Si", "4a", 0.0875, 0.865, 0.3344], ["Si", "4a", 0.2275, 0.4693, 0.0498], ["O", "4a", 0.0066, 0.9463, 0.2409], ["O", "4a", 0.0131, 0.414, 0.0609], ["O", "4a", 0.0365, 0.3302, 0.8157], ["O", "4a", 0.0638, 0.7107, 0.3166], ["O", "4a", 0.097, 0.616, 0.7702], ["O", "4a", 0.1289, 0.1828, 0.5684], ["O", "4a", 0.1372, 0.656, 0.575], ["O", "4a", 0.1931, 0.0993, 0.8549], ["O", "4a", 0.226, 0.4824, 0.4387], ["O", "4a", 0.2459, 0.4196, 0.6347]], "relaxed_in": "r²SCAN", "starting_structure": "a calculated one from the Materials Project"}, "values": {"band_gap_eV": 6.81, "gap_type": "indirect", "valence_top_at": "near k = (0.47, 0, 0)", "conduction_bottom_at": "Γ", "least_direct_gap_eV": 6.86, "least_direct_gap_at": "Γ", "band_gap_with_spin_orbit_eV": 6.81}, "ground_state": {"method": "r²SCAN", "program": "dft", "energy_above_hull_meV_per_atom": 0, "band_gap_eV": 5.73, "magnetic_order": "none"}, "notes_on_the_results": {"notes": ["Spin–orbit coupling doesn't change the gap in r²SCAN on this structure, and so is taken not to change HSE06's."], "on_the_method": {"known_error": "In our tests on 19 crystals other than halides to which it gave over 6 eV, HSE06 missed the measured gap, mostly an edge of absorption, by 0.65 eV on average, and was usually too narrow."}}, "run_times": {"this_property": ["HSE06 single point with band energies (72 atoms, 8 k-points, bands at 5 k-points): 87 s on 32 vCPUs (AMD EPYC).", "r²SCAN+SOC single point with band energies (72 atoms, 12 k-points, with a search for the band edges over many further k-points): 9.7 min on 16 vCPUs (AMD EPYC).", "Together these used 3.4 vCPU-hours.", "Of these, the runs added for a study of the band edges with spin–orbit coupling (methods run: r²SCAN+SOC) used 2.6 vCPU-hours.", "A calculation may also rest on runs that weren't added for it."]}}